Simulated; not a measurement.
{"formula": "Na2Li5Sn4", "space_group": "R-3m", "property": "electric field gradients and quadrupole couplings", "method": {"name": "r²SCAN", "program": "dft", "known_error": "In our tests on 74 crystals, 83 quadrupole couplings of various elements lay typically 10% from the measured ones, and within 25% four times in five, though small ones can be far off."}, "notes": ["The gradients are for atoms at rest. Vzz is the tensor's principal value of largest size. A coupling is the size of eQVzz/h, for the isotope's tabulated quadrupole moment Q (Stone, IAEA, INDC(NDS)-0833, 2021). A site's number counts its element's sites in the structure's order.", "Spin–orbit coupling is left out, which can move the gradients at and beside Sn. In our tests it moved some heavy elements' by next to nothing, and Bi's in Bi₂Se₃ by over half."], "caution": "Some of these results are doubtful; see the notes after them.", "structure": {"cell": {"a": 4.922, "c": 73.058}, "sites": [["Na", "6c", 0, 0, 0.0462], ["Na", "6c", 0, 0, 0.244], ["Li", "6c", 0, 0, 0.2018], ["Li", "6c", 0, 0, 0.2852], ["Li", "6c", 0, 0, 0.323], ["Li", "6c", 0, 0, 0.4399], ["Li", "6c", 0, 0, 0.477], ["Sn", "6c", 0, 0, 0.1198], ["Sn", "6c", 0, 0, 0.1593], ["Sn", "6c", 0, 0, 0.3616], ["Sn", "6c", 0, 0, 0.3996]], "relaxed_in": "r²SCAN", "starting_structure": "a calculated one from the Materials Project"}, "values": {"sites": {"Na1": {"Vzz_1e21_V_per_m2": 0.51, "asymmetry": 0.0, "Vzz_axis": "along c", "isotope": "23Na", "quadrupole_coupling_size_MHz": 1.29, "highest_NQR_line_MHz": 0.644}, "Na2": {"Vzz_1e21_V_per_m2": -0.21, "asymmetry": 0.0, "Vzz_axis": "along c (towards a neighbouring Li)", "isotope": "23Na", "quadrupole_coupling_size_MHz": 0.516, "highest_NQR_line_MHz": 0.258}, "Li1": {"Vzz_1e21_V_per_m2": 0.09, "asymmetry": 0.0, "isotope": "7Li", "quadrupole_coupling_size_MHz": 0.084, "highest_NQR_line_MHz": 0.042}, "Li2": {"Vzz_1e21_V_per_m2": -0.01}, "Li3": {"Vzz_1e21_V_per_m2": -0.05, "asymmetry": 0.0, "isotope": "7Li", "quadrupole_coupling_size_MHz": 0.048, "highest_NQR_line_MHz": 0.024}, "Li4": {"Vzz_1e21_V_per_m2": 0.02}, "Li5": {"Vzz_1e21_V_per_m2": -0.01}, "Sn1": {"Vzz_1e21_V_per_m2": 20.2, "asymmetry": 0.0}, "Sn2": {"Vzz_1e21_V_per_m2": -11.5, "asymmetry": 0.0}, "Sn3": {"Vzz_1e21_V_per_m2": -3.01, "asymmetry": 0.0}, "Sn4": {"Vzz_1e21_V_per_m2": -5.2, "asymmetry": 0.0}}}, "ground_state": {"method": "r²SCAN", "program": "dft", "energy_above_hull_meV_per_atom": 88, "magnetic_order": "none"}, "notes_on_the_results": {"notes": ["At Na2, a coarser mesh of k-points changes the gradient by 6%.", "At Li1, Li2, Li3, Li4, Li5, Sn1, Sn2, Sn3 and Sn4, a coarser mesh of k-points may change the gradient by up to a quarter, or by 0.04 × 10²¹ V/m² where it is small.", "At Li2 the asymmetry comes out as 0.00, and 7Li's coupling and highest NQR line as 0.0076 and 0.0038 MHz. Only Vzz is given as a value, and it shows only that the gradient is near zero, since in a metal so small a one may be mostly the k-mesh's noise.", "At Li4 the asymmetry comes out as 0.00, and 7Li's coupling and highest NQR line as 0.021 and 0.011 MHz. Only Vzz is given as a value, and it shows only that the gradient is near zero, since in a metal so small a one may be mostly the k-mesh's noise.", "At Li5 the asymmetry comes out as 0.00, and 7Li's coupling and highest NQR line as 0.0063 and 0.0032 MHz. Only Vzz is given as a value, and it shows only that the gradient is near zero, since in a metal so small a one may be mostly the k-mesh's noise."]}, "run_times": {"this_property": ["r²SCAN single point with electric field gradients, 2 runs (22 atoms): 13 s (200 k-points) and 16 s (392 k-points) on 16 vCPUs (AMD EPYC)."]}}